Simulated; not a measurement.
{"formula": "CsCe2CuSeS3", "space_group": "Cmcm", "property": "electric field gradients and quadrupole couplings", "method": {"name": "r²SCAN+rVV10", "program": "dft", "known_error": "In our tests on 74 crystals, none a known magnet or with a U, 83 quadrupole couplings lay typically 10% from the measured ones, but small ones can be far off, and in four salts with nearly degenerate d orbitals Fe's Mössbauer splittings were mostly 1.6 to 3 times too large."}, "notes": ["The gradients are for atoms at rest. Vzz is the tensor's principal value of largest size. A coupling is the size of eQVzz/h, for the isotope's tabulated quadrupole moment Q (Stone, IAEA, INDC(NDS)-0833, 2021). A site's number counts its element's sites in the structure's order.", "Spin–orbit coupling is left out, which can move the gradients at and beside Ce. In our tests it moved some heavy elements' by next to nothing, and Bi's in Bi₂Se₃ by over half.", "The gradients are those of the magnetic state, whose order, uneven filling of the orbitals or slight distortion can give a site a gradient or an asymmetry that the structure's symmetry forbids. Where it makes a site's atoms differ, the largest is given. An NQR line leaves out the hyperfine field of that order, which would split it.", "The remaining notes are on the crystal's structure and ground state.", "r²SCAN leaves the 4f electron of trivalent Ce at the Fermi level, which can make an insulator a metal. A partly filled 4f shell has several states in r²SCAN, and a calculation can end in one that is up to 0.1 eV per atom above the lowest.", "Beside the open 4f shell of trivalent Ce, Eu or Yb, the gap in r²SCAN+rVV10 usually opens at the 4f levels, and was 4 to 8 times too narrow in our tests on five oxides.", "r²SCAN+rVV10 can choose the wrong magnetic order, or give one to a crystal that really has none."], "caution": "Some of these results are doubtful; see the notes after them.", "values": {"sites": {"Cs": {"Vzz_1e21_V_per_m2": 4.81, "asymmetry": 0.77, "isotope": "133Cs", "quadrupole_coupling_size_MHz": 0.399, "highest_NQR_line_MHz": 0.08}, "Ce": {"Vzz_1e21_V_per_m2": null}, "Cu": {"Vzz_1e21_V_per_m2": -1.95, "asymmetry": 0.03, "Vzz_axis": "along a", "isotope": "63Cu", "quadrupole_coupling_size_MHz": 10.4, "highest_NQR_line_MHz": 5.19}, "Se": {"Vzz_1e21_V_per_m2": 1.23, "asymmetry": 0.88}, "S1": {"Vzz_1e21_V_per_m2": 6.55, "asymmetry": 0.47, "isotope": "33S", "quadrupole_coupling_size_MHz": 11.0, "highest_NQR_line_MHz": 5.7}, "S2": {"Vzz_1e21_V_per_m2": 3.51, "asymmetry": 0.35, "isotope": "33S", "quadrupole_coupling_size_MHz": 5.89, "highest_NQR_line_MHz": 3.0}}}, "structure": {"cell": {"a": 4.181, "b": 14.632, "c": 14.129}, "sites": [["Cs", "4c", 0, 0.0999, 0.25], ["Ce", "8f", 0, 0.3609, 0.0611], ["Cu", "4c", 0, 0.8287, 0.25], ["Se", "4a", 0, 0, 0], ["S", "4c", 0, 0.4114, 0.25], ["S", "8f", 0, 0.2586, 0.6119]], "relaxed_in": "r²SCAN+rVV10", "starting_structure": "a calculated one from the Open Quantum Materials Database"}, "ground_state": {"method": "r²SCAN+rVV10", "program": "dft", "energy_above_hull_meV_per_atom": 0, "magnetic_order": "antiferromagnetic", "kind_of_order_is_decided_in_this_method": false}, "notes_on_the_results": {"notes": ["In 10²¹ V/m², Vzz comes out as +2.46 (asymmetry 0.92) at Ce. That isn't given as a value, since the f shell may be partly filled, and this calculation can't be relied on for which of its orbitals are filled.", "By Löwdin's projections, Cu's d orbitals hold 9.76 electrons, and dxy + dx²−y² − (dxz + dyz)/2 − dz² is −0.02, with z along the axis of Vzz. These counts move charge from anions to cations, so they compare only between sites with like neighbours, and to about 0.03 electron. A positive imbalance makes Vzz more positive, but uneven p orbitals, which aren't counted, often outweigh it.", "Where the asymmetry is near 1, Vzz's sign and axis say little.", "The remaining notes are on the crystal's structure and ground state.", "The magnetic order is undecided, since the lowest states are too close to rank with confidence.", "The gap depends on the order: in r²SCAN+rVV10 and on the same k-points, another state, with a net moment of 2.0 μB per formula unit, has a gap that is 0.13 eV narrower."]}, "run_times": {"this_property": ["r²SCAN+rVV10 single point with electric field gradients (16 atoms, 96 k-points, spin-polarised): 4.9 min on 16 vCPUs (Intel Xeon).", "r²SCAN+rVV10 single point (16 atoms, 96 k-points, spin-polarised): 5.5 min on 16 vCPUs (Intel Xeon).", "Together these used 2.8 vCPU-hours."]}}